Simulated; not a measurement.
{"formula": "K3Au3Sb2", "space_group": "R-3m", "property": "relaxed structure and formation energy", "method": {"name": "r²SCAN+rVV10", "program": "our DFT code", "known_error": "On compounds with a large volume per atom in our tests, it missed measured formation enthalpies by 0.06 eV per atom and volumes by 1.7% on average. Its competing phases and elements may have used one too. Put on one zero, their energies agreed within 0.13 meV per atom in nine of ten, but about one magnetic run in fifty ended in another state."}, "notes": ["A learned potential took the relaxation's first steps, and DFT finished it. No distortion of lower symmetry was looked for, except any that an order of spins or orbitals brings, so the crystal may be unstable against one.", "The values with spin–orbit coupling rest on a further run, with no atom moved. All the others leave it out. In our tests on six compounds, our DFT code and VASP differed by 0.01 eV per atom on average in the coupling's effect on the formation energy.", "The hull is built from a list of measured and predicted phases of these elements, in the same method. Most of those were relaxed by a learned potential and then loosely by DFT, which in a few left the potential's cell as it was.", "In our tests the cohesive energies of 22 transition metals missed by 0.4 eV per atom on average, and a compound carries its elements' errors in proportion.", "A label such as K1 counts that element's sites, in the structure's order.", "The formation energy is relative to bcc K, fcc Au and rhombohedral Sb.", "Our list of phases has no other structure of this formula, so none was compared.", "Without spin–orbit coupling, a narrow gap in r²SCAN+rVV10 of a compound of Sb, Te, Hg or Tl can be too wide as well as too narrow.", "With spin–orbit coupling a gap in r²SCAN+rVV10 is usually too narrow, so it needn't be nearer the real one than the gap without."], "structure": {"cell": {"a": 6.154, "c": 21.542}, "sites": [["K", "3a", 0, 0, 0], ["K", "6c", 0, 0, 0.4204], ["Au", "9d", 0.5, 0, 0.5], ["Sb", "6c", 0, 0, 0.2599]], "relaxed_in": "r²SCAN+rVV10", "before_relaxation": {"source": "a measured one from the Crystallography Open Database", "space_group": "R-3m", "cell": {"a": 6.198, "c": 21.52}, "sites": [["K", "3a", 0, 0, 0], ["K", "6c", 0, 0, 0.4193], ["Au", "9d", 0.5, 0, 0.5], ["Sb", "6c", 0, 0, 0.2577]]}}, "values": {"formation_energy_eV_per_atom": -0.507, "energy_above_hull_meV_per_atom": 0, "cohesive_energy_eV_per_atom": 2.98, "band_gap_eV": 1.12, "gap_is_direct": true, "least_direct_gap_eV": 1.12, "density_g_per_cm3": 6.71, "volume_Å3_per_atom": 29.44, "magnetic_order": "none", "formation_energy_with_spin_orbit_eV_per_atom": -0.496, "band_gap_with_spin_orbit_eV": 0.81, "least_direct_gap_with_spin_orbit_eV": 0.81, "dimensions_of_bonding": 3, "is_polar": false, "nearest_neighbours_Å": {"Au–Sb": 2.68, "K–K": 3.43, "K–Sb": 3.46}, "neighbours": {"K1": "6 Sb at 3.89 Å, 6 Au at 4.01 Å and 6 K at 4.02 Å", "K2": "4 K (1 at 3.43 and 3 at 4.02 Å), 4 Sb (1 at 3.46 and 3 at 3.57 Å) and 6 Au at 3.52 Å", "Au": "2 Sb at 2.68 Å (180° apart), 4 Au at 3.08 Å and 6 K (4 at 3.52 and 2 at 4.01 Å)", "Sb": "3 Au at 2.68 Å and 7 K (1 at 3.46, 3 at 3.57 and 3 at 3.89 Å)"}, "lowest_mixture_of_other_formulas": [{"formula": "K2Au3Sb2", "space_group": "C2/m", "share_of_atoms": 0.477, "formation_energy_eV_per_atom": -0.412, "structure_is_by_analogy": true}, {"formula": "K2AuSb", "space_group": "Cmcm", "share_of_atoms": 0.455, "formation_energy_eV_per_atom": -0.582, "structure_is_from": "the Materials Project"}, {"formula": "KAu5", "space_group": "P6/mmm", "share_of_atoms": 0.068, "formation_energy_eV_per_atom": -0.206, "structure_is_from": "the Materials Project"}], "energy_above_that_mixture_meV_per_atom": -31}, "measured": ["Measured at an unlisted temperature: a = 6.198 Å and c = 21.520 Å (Müller and Zachwieja, Zeitschrift für anorganische und allgemeine Chemie, 1996; COD 1510504). The relaxed volume is 1.3% smaller. In the measured cell, the relaxed fractional coordinates put every atom within 0.05 Å of its measured place.", "Measured: volume 29.83 Å³/atom (diffraction)."], "notes_on_the_results": {"notes": ["The relaxed crystal is itself among the listed phases, one from the Materials Project, and the Materials Project or the COD lists a sample in its space group.", "No moments survive from a start with parallel spins.", "The band gap is direct, at the zone-boundary point k = (0, 0, 1.5). Here k is in the reciprocal axes of the conventional cell."]}, "run_times": {"relaxation_and_ground_state": ["Our DFT code, r²SCAN+rVV10 single point, 3 runs (8 atoms): from 7 s (25 k-points) to 11 s (50 k-points, spin-polarised) on 4 vCPUs (AMD EPYC), summing to 27 s.", "Our DFT code, r²SCAN+rVV10 relaxation (8 atoms, 50 k-points, 6 steps): 10 s on 4 vCPUs (AMD EPYC).", "Our DFT code, r²SCAN+rVV10 single point with band energies, 2 runs (8 atoms, 50 k-points): 8 s (bands at 26 k-points) and 12 s (bands at 48 k-points) on 4 vCPUs (AMD EPYC).", "Our DFT code, r²SCAN+rVV10+SOC single point with band energies (8 atoms, 25 k-points, bands at 6 k-points): 13 s on 4 vCPUs (AMD EPYC).", "Our DFT code, r²SCAN+rVV10+SOC single point with band energies (8 atoms, 25 k-points, with a search for the band edges over many further k-points): 7 s on 16 vCPUs (AMD EPYC).", "Together these used 6.5 vCPU-minutes."]}}